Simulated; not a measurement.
{"series": "A free film of polar orthorhombic (Pmn2₁) HfO2 with (010) faces, at its crystal's own lattice, bare", "what_changes": "the thickness", "about": "These values are gathered from the members' own records, and the series may have further members that aren't given here. A pair of members is compared in the methods that have both. The methods disagree on it if two put it in opposite orders, each by more than any stated margin, and it's otherwise too close to tell if one is within that margin. Signs are counted likewise. A percentage is null where the mean size is within the margin. Agreement between methods doesn't show that they're right.", "quantities": [{"quantity": "the mean surface energy of its two faces, in J/m²", "methods_and_checks": ["Single points, in VASP unless another code is named, on r²SCAN+rVV10 structures that the learned potential PET-MAD searched, at 0 K with static nuclei. One-shot HSE06 is HSE06's energy and levels on r²SCAN+rVV10's orbitals, without self-consistency. r²SCAN+rVV10's bare surface energies, as means over Wulff shapes, against 17 measured on oxides, nearly all by calorimetry on powders: 28% off on average (our mark is 25%), and 7 are too large in size; the changes between them are 79% off (mark 50%), and 37 of 49 go the right way. This missed our marks. The measurements disagree too: monoclinic ZrO2 has 3.45 J/m² by its heat of solution (Radha et al., 2009), and 1.93 by that of adsorbing water (Drazin and Castro, 2015). r²SCAN+rVV10's shifts of the outer atoms, against 18 from diffraction on TiO2, Al2O3, MgO and ZnO: 64% off on average (our mark is 40%), and 12 are too large in size; 16 of 18 have the right sign. This missed our marks. A search with twice the effort, from another seed, found a lower form, by over 0.02 J/m², in 0 of 40 bare films that keep their phase. The largest gain was 0.00 J/m², or 0% of their mean surface energy. The records give the forms so found, but a film with no such start may have missed as much."], "members": [{"member": "2 layers", "note": "It has left its phase, as it was cut."}, {"member": "4 layers", "note": "The levels' k-mesh misses the film's lowest empty level, so its electron affinity and gap aren't given.", "r²SCAN+rVV10": 1.299, "r²SCAN": 1.029, "PBEsol": 0.989, "LDA": 1.268, "one-shot HSE06": 0.864, "HSE06": 0.864}, {"member": "5 layers", "note": "The levels' k-mesh misses the film's lowest empty level, so its electron affinity and gap aren't given. Its cut leaves two unlike faces.", "r²SCAN+rVV10": 1.881, "r²SCAN": 1.596, "PBEsol": 1.528, "LDA": 1.822, "one-shot HSE06": 1.42, "HSE06": 1.416}, {"member": "6 layers", "note": "The levels' k-mesh misses the film's lowest empty level, so its electron affinity and gap aren't given.", "r²SCAN+rVV10": 1.313, "r²SCAN": 1.041, "PBEsol": 0.999, "LDA": 1.281, "one-shot HSE06": 0.876, "HSE06": 0.875}, {"member": "8 layers", "note": "A film that we count as having left this phase is 0.04 J/m² lower in r²SCAN+rVV10. The levels' k-mesh misses the film's lowest empty level, so its electron affinity and gap aren't given.", "r²SCAN+rVV10": 1.276, "r²SCAN": 0.987, "PBEsol": 0.944, "LDA": 1.236, "one-shot HSE06": 0.8, "HSE06": 0.799}], "agreement": {"margin": 0.02, "all methods": {"on_each_member's_sign": {"agree": 4, "disagree": 0}, "on_each_pair's_order": {"agree": 5, "disagree": 0, "too_close_to_tell": 1}}, "r²SCAN against r²SCAN+rVV10": {"on_each_member's_sign": {"agree": 4, "disagree": 0}, "on_each_pair's_order": {"agree": 5, "disagree": 0, "too_close_to_tell": 1}, "mean_difference": -0.279, "mean_absolute_difference_as_percent_of_the_mean_size": 19.3, "mean_absolute_difference_in_changes_between_members_as_percent_of_their_mean_size": 3.8}, "PBEsol against r²SCAN+rVV10": {"on_each_member's_sign": {"agree": 4, "disagree": 0}, "on_each_pair's_order": {"agree": 5, "disagree": 0, "too_close_to_tell": 1}, "mean_difference": -0.327, "mean_absolute_difference_as_percent_of_the_mean_size": 22.7, "mean_absolute_difference_in_changes_between_members_as_percent_of_their_mean_size": 8.0}, "LDA against r²SCAN+rVV10": {"on_each_member's_sign": {"agree": 4, "disagree": 0}, "on_each_pair's_order": {"agree": 5, "disagree": 0, "too_close_to_tell": 1}, "mean_difference": -0.0405, "mean_absolute_difference_as_percent_of_the_mean_size": 2.8, "mean_absolute_difference_in_changes_between_members_as_percent_of_their_mean_size": 5.0}, "one-shot HSE06 against r²SCAN+rVV10": {"on_each_member's_sign": {"agree": 4, "disagree": 0}, "on_each_pair's_order": {"agree": 5, "disagree": 0, "too_close_to_tell": 1}, "mean_difference": -0.452, "mean_absolute_difference_as_percent_of_the_mean_size": 31.4, "mean_absolute_difference_in_changes_between_members_as_percent_of_their_mean_size": 8.0}, "HSE06 against r²SCAN+rVV10": {"on_each_member's_sign": {"agree": 4, "disagree": 0}, "on_each_pair's_order": {"agree": 5, "disagree": 0, "too_close_to_tell": 1}, "mean_difference": -0.454, "mean_absolute_difference_as_percent_of_the_mean_size": 31.5, "mean_absolute_difference_in_changes_between_members_as_percent_of_their_mean_size": 8.4}}}, {"quantity": "the film's energy over the compound's usual crystal, in meV per cation", "methods_and_checks": ["Single points, in VASP unless another code is named, on r²SCAN+rVV10 structures that the learned potential PET-MAD searched, at 0 K with static nuclei. One-shot HSE06 is HSE06's energy and levels on r²SCAN+rVV10's orbitals, without self-consistency. r²SCAN+rVV10's bare surface energies, as means over Wulff shapes, against 17 measured on oxides, nearly all by calorimetry on powders: 28% off on average (our mark is 25%), and 7 are too large in size; the changes between them are 79% off (mark 50%), and 37 of 49 go the right way. This missed our marks. The measurements disagree too: monoclinic ZrO2 has 3.45 J/m² by its heat of solution (Radha et al., 2009), and 1.93 by that of adsorbing water (Drazin and Castro, 2015). r²SCAN+rVV10's shifts of the outer atoms, against 18 from diffraction on TiO2, Al2O3, MgO and ZnO: 64% off on average (our mark is 40%), and 12 are too large in size; 16 of 18 have the right sign. This missed our marks. A search with twice the effort, from another seed, found a lower form, by over 0.02 J/m², in 0 of 40 bare films that keep their phase. The largest gain was 0.00 J/m², or 0% of their mean surface energy. The records give the forms so found, but a film with no such start may have missed as much."], "members": [{"member": "2 layers", "note": "It has left its phase, as it was cut.", "r²SCAN+rVV10": 1038.9, "r²SCAN": 854.2, "PBEsol": 811.2, "LDA": 1010.3, "one-shot HSE06": 730.9, "HSE06": 729.8}, {"member": "4 layers", "note": "The levels' k-mesh misses the film's lowest empty level, so its electron affinity and gap aren't given.", "r²SCAN+rVV10": 632.7, "r²SCAN": 539.4, "PBEsol": 513.1, "LDA": 611.5, "one-shot HSE06": 484.1, "HSE06": 483.3}, {"member": "5 layers", "note": "The levels' k-mesh misses the film's lowest empty level, so its electron affinity and gap aren't given. Its cut leaves two unlike faces.", "r²SCAN+rVV10": 715.7, "r²SCAN": 639.1, "PBEsol": 607.3, "LDA": 687.8, "one-shot HSE06": 593.5, "HSE06": 591.5}, {"member": "6 layers", "note": "The levels' k-mesh misses the film's lowest empty level, so its electron affinity and gap aren't given.", "r²SCAN+rVV10": 462.3, "r²SCAN": 404.3, "PBEsol": 383.3, "LDA": 444.7, "one-shot HSE06": 371.2, "HSE06": 370.4}, {"member": "8 layers", "note": "A film that we count as having left this phase is 0.04 J/m² lower in r²SCAN+rVV10. The levels' k-mesh misses the film's lowest empty level, so its electron affinity and gap aren't given.", "r²SCAN+rVV10": 366.7, "r²SCAN": 323.6, "PBEsol": 305.0, "LDA": 349.8, "one-shot HSE06": 297.2, "HSE06": 296.3}], "agreement": {"margin": 3.0, "all methods": {"on_each_member's_sign": {"agree": 5, "disagree": 0}, "on_each_pair's_order": {"agree": 10, "disagree": 0}}, "r²SCAN against r²SCAN+rVV10": {"on_each_member's_sign": {"agree": 5, "disagree": 0}, "on_each_pair's_order": {"agree": 10, "disagree": 0}, "mean_difference": -91.1, "mean_absolute_difference_as_percent_of_the_mean_size": 14.2, "mean_absolute_difference_in_changes_between_members_as_percent_of_their_mean_size": 19.9}, "PBEsol against r²SCAN+rVV10": {"on_each_member's_sign": {"agree": 5, "disagree": 0}, "on_each_pair's_order": {"agree": 10, "disagree": 0}, "mean_difference": -119.0, "mean_absolute_difference_as_percent_of_the_mean_size": 18.5, "mean_absolute_difference_in_changes_between_members_as_percent_of_their_mean_size": 23.3}, "LDA against r²SCAN+rVV10": {"on_each_member's_sign": {"agree": 5, "disagree": 0}, "on_each_pair's_order": {"agree": 10, "disagree": 0}, "mean_difference": -22.4, "mean_absolute_difference_as_percent_of_the_mean_size": 3.5, "mean_absolute_difference_in_changes_between_members_as_percent_of_their_mean_size": 2.1}, "one-shot HSE06 against r²SCAN+rVV10": {"on_each_member's_sign": {"agree": 5, "disagree": 0}, "on_each_pair's_order": {"agree": 10, "disagree": 0}, "mean_difference": -148.0, "mean_absolute_difference_as_percent_of_the_mean_size": 23.0, "mean_absolute_difference_in_changes_between_members_as_percent_of_their_mean_size": 33.5}, "HSE06 against r²SCAN+rVV10": {"on_each_member's_sign": {"agree": 5, "disagree": 0}, "on_each_pair's_order": {"agree": 10, "disagree": 0}, "mean_difference": -149.0, "mean_absolute_difference_as_percent_of_the_mean_size": 23.2, "mean_absolute_difference_in_changes_between_members_as_percent_of_their_mean_size": 33.5}}}, {"quantity": "the crystal's ionisation energy through the film's faces, as their mean, in eV", "methods_and_checks": ["Single points, in VASP unless another code is named, on r²SCAN+rVV10 structures that the learned potential PET-MAD searched, at 0 K with static nuclei. One-shot HSE06 is HSE06's energy and levels on r²SCAN+rVV10's orbitals, without self-consistency. The crystals' ionisation energies in HSE06, one-shot or self-consistent, against 9 from photoemission on oxides and GaN: 7% off on average (our mark is 10%), and 3 are too large in size; the changes between them are 71% off (mark 50%), and 24 of 27 go the right way. This missed our marks. A search with twice the effort, from another seed, found a lower form, by over 0.02 J/m², in 0 of 40 bare films that keep their phase. The largest gain was 0.00 J/m², or 0% of their mean surface energy. The records give the forms so found, but a film with no such start may have missed as much. One-shot gaps are wider than self-consistent ones by 10% in TiO2, 32% in CeO2, and within 5% of them in our other compounds that had both."], "members": [{"member": "2 layers", "note": "It has left its phase, as it was cut."}, {"member": "4 layers", "note": "The levels' k-mesh misses the film's lowest empty level, so its electron affinity and gap aren't given.", "r²SCAN+rVV10": 8.41, "one-shot HSE06": 9.17, "HSE06": 9.19}, {"member": "5 layers", "note": "The levels' k-mesh misses the film's lowest empty level, so its electron affinity and gap aren't given. Its cut leaves two unlike faces.", "r²SCAN+rVV10": 8.1, "one-shot HSE06": 8.86, "HSE06": 8.85}, {"member": "6 layers", "note": "The levels' k-mesh misses the film's lowest empty level, so its electron affinity and gap aren't given.", "r²SCAN+rVV10": 8.47, "one-shot HSE06": 9.23, "HSE06": 9.25}, {"member": "8 layers", "note": "A film that we count as having left this phase is 0.04 J/m² lower in r²SCAN+rVV10. The levels' k-mesh misses the film's lowest empty level, so its electron affinity and gap aren't given.", "r²SCAN+rVV10": 8.39, "one-shot HSE06": 9.15, "HSE06": 9.17}], "agreement": {"margin": 0.05, "all methods": {"on_each_member's_sign": {"agree": 4, "disagree": 0}, "on_each_pair's_order": {"agree": 5, "disagree": 0, "too_close_to_tell": 1}}, "one-shot HSE06 against r²SCAN+rVV10": {"on_each_member's_sign": {"agree": 4, "disagree": 0}, "on_each_pair's_order": {"agree": 5, "disagree": 0, "too_close_to_tell": 1}, "mean_difference": 0.76, "mean_absolute_difference_as_percent_of_the_mean_size": 9.1, "mean_absolute_difference_in_changes_between_members_as_percent_of_their_mean_size": 0.0}, "HSE06 against r²SCAN+rVV10": {"on_each_member's_sign": {"agree": 4, "disagree": 0}, "on_each_pair's_order": {"agree": 5, "disagree": 0, "too_close_to_tell": 1}, "mean_difference": 0.772, "mean_absolute_difference_as_percent_of_the_mean_size": 9.3, "mean_absolute_difference_in_changes_between_members_as_percent_of_their_mean_size": 8.0}}}, {"quantity": "the mean surface stress, in N/m", "methods_and_checks": ["Single points, in VASP unless another code is named, on r²SCAN+rVV10 structures that the learned potential PET-MAD searched, at 0 K with static nuclei. One-shot HSE06 is HSE06's energy and levels on r²SCAN+rVV10's orbitals, without self-consistency. It hasn't been checked against measurements. A search with twice the effort, from another seed, found a lower form, by over 0.02 J/m², in 0 of 40 bare films that keep their phase. The largest gain was 0.00 J/m², or 0% of their mean surface energy. The records give the forms so found, but a film with no such start may have missed as much."], "members": [{"member": "2 layers", "note": "It has left its phase, as it was cut."}, {"member": "4 layers", "note": "The levels' k-mesh misses the film's lowest empty level, so its electron affinity and gap aren't given.", "r²SCAN+rVV10": 2.41}, {"member": "5 layers", "note": "The levels' k-mesh misses the film's lowest empty level, so its electron affinity and gap aren't given. Its cut leaves two unlike faces.", "r²SCAN+rVV10": 1.64}, {"member": "6 layers", "note": "The levels' k-mesh misses the film's lowest empty level, so its electron affinity and gap aren't given.", "r²SCAN+rVV10": 2.59}, {"member": "8 layers", "note": "A film that we count as having left this phase is 0.04 J/m² lower in r²SCAN+rVV10. The levels' k-mesh misses the film's lowest empty level, so its electron affinity and gap aren't given.", "r²SCAN+rVV10": 1.52}]}, {"quantity": "the polar shift in the film's middle, as a percentage of the crystal's", "methods_and_checks": ["Single points, in VASP unless another code is named, on r²SCAN+rVV10 structures that the learned potential PET-MAD searched, at 0 K with static nuclei. One-shot HSE06 is HSE06's energy and levels on r²SCAN+rVV10's orbitals, without self-consistency. It hasn't been checked against measurements. A search with twice the effort, from another seed, found a lower form, by over 0.02 J/m², in 0 of 40 bare films that keep their phase. The largest gain was 0.00 J/m², or 0% of their mean surface energy. The records give the forms so found, but a film with no such start may have missed as much."], "members": [{"member": "2 layers", "note": "It has left its phase, as it was cut."}, {"member": "4 layers", "note": "The levels' k-mesh misses the film's lowest empty level, so its electron affinity and gap aren't given.", "r²SCAN+rVV10": 88.0}, {"member": "5 layers", "note": "The levels' k-mesh misses the film's lowest empty level, so its electron affinity and gap aren't given. Its cut leaves two unlike faces.", "r²SCAN+rVV10": 90.0}, {"member": "6 layers", "note": "The levels' k-mesh misses the film's lowest empty level, so its electron affinity and gap aren't given.", "r²SCAN+rVV10": 95.0}, {"member": "8 layers", "note": "A film that we count as having left this phase is 0.04 J/m² lower in r²SCAN+rVV10. The levels' k-mesh misses the film's lowest empty level, so its electron affinity and gap aren't given.", "r²SCAN+rVV10": 99.0}]}]}